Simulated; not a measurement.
{"case": "As in place of Si at the interface of β-Si₃N₄ on Si(111)", "method": "The results below are calculated by density functional theory, and not measured. Each follows the name of its functional. The learned potential PET-MAD relaxed 276 starting structures. From its lowest and displacements of the best, r²SCAN in our DFT code (PAW, 500 eV, Gaussian smearing of 0.1 eV) relaxed 27 to 0.02 eV/Å on a shifted 3×3 k-mesh, and gave the listed sites' values on 6×6. The slab has a dipole correction. Its two ends are held, at the distance that PET-MAD's relaxation or else the clean cell gave, unless r²SCAN's stress across it was over 0.3 GPa and so reset that. HSE06, also in our DFT code, ran on the whole cell at r²SCAN's structures. Its value is its difference from r²SCAN on 3×3, added to r²SCAN's. Taking that on 2×2 instead moves the energies and shifts that are given by up to 0.05 eV. Band edges are the bulk crystal's in the same functional, placed in the cell by the potential at its atoms. A site has spin only where a moment is given, but HSE06 also allows it on the others that have no wide gap. Nothing has spin–orbit coupling.", "check_against_measurements": "This method failed its check against measurements: at Si/SiO₂, r²SCAN missed six segregation energies from silicon's interior by 0.46 eV (root mean square), binding all five donors and acceptors 0.4 to 0.5 eV too weakly, and HSE06 did no better. Four energies that involve the oxide's interior put the dopant 2.5 to 4.6 eV too high there, and five potential steps missed measured changes in the band offset, mostly at unknown densities of dopant, by 1.06 eV, against 0.64 eV for guessing no change. No measurement tested the offsets themselves, which site is lowest, or any interface but SiO₂ on Si and on SiC.", "numerical_checks": "In 13 cases at insulators, r²SCAN single points in VASP came within 0.06 eV of our DFT code's for one segregation energy each and any shift, and a finer k-mesh moved those by up to 0.03 eV. A longer search found one lower site for that energy, of N by 0.18 eV, and a form of Se in Si that only a dense sheet can take.", "limits": "This is one ordered interface at 0 K, with one dopant atom in each cell. It has no steps, dislocations, vacancies, clusters or second phases, which can dominate a real sample, and nothing tests whether so much of the dopant would dissolve.", "interface": "Calculated figures here are r²SCAN's, unless another method is named. The slab has 32 Å of Si(111), at r²SCAN's lattice constant (a = 5.444 Å), under 14 Å of β-Si₃N₄. The β-Si₃N₄ is stretched by 1.2% in the plane. It is a (0001) film, with one cell on 2×2 of silicon's, and three more Si and two more N atoms join the two crystals. No bond dangles, and hydrogen closes both outer faces. The cell has six Si atoms that bond both to N and to the semiconductor, with which they are counted. They lie over 3.2 Å of height, and of them one has one N neighbour, two have two N neighbours and three have three N neighbours. Five N atoms each bridge two or three of them. The joint is strained, with Si–Si bonds of 2.29 to 2.52 Å and distorted angles, so a dopant can gain by easing it. Joints of 16 compositions were annealed by switching bonds under a model of springs. The learned potential PET-MAD picked and annealed eight fully bonded ones, and this was the lowest of those in r²SCAN, by 0.54 eV a cell. It is a model, and not a measured structure. It was relaxed in r²SCAN with its top free, and its outer atoms at both ends are held from then on. Two dozen coolings of 3 ps with PET-MAD, which began at 700 to 1900 K, all returned to it.", "definitions": "The segregation energy is that of the cell with As on the lowest site found at the interface, less that with it on the lowest found in one side's interior, both in place of Si. It is negative where the dopant prefers the interface, which reaches from about 4.0 Å under the boundary to 2.8 Å over it. The boundary is the height at which Si, below, meets β-Si₃N₄. The energies in sites count from that lowest site at the interface. Every cell is neutral and has one dopant, so in an interior too the dopants form a sheet. Its carriers can pass to the other side, 1 to 2 nm away, so that reference isn't a bulk crystal's at a set Fermi level. The shift, or potential step, is the rise that the dopant gives to the bands of β-Si₃N₄ against those of Si, from the electrostatic potential at each side's deep atoms. An offset is the edge of β-Si₃N₄ less that of Si. As was also tried in place of N or as an interstitial, with DFT only where the potential put that near the lowest. Sites that replace different atoms are compared at the chemical potentials that the crystals Si and Si₃N₄ set.", "warnings": ["There is no value at a lower density, so how far the results are from a lone dopant's is untested.", "Some of these results are doubtful; see the notes after them."], "dopant_density_in_1e14_per_cm2": 1.95, "segregation_energy_eV": {"from the interior of Si": {"r2SCAN": -0.29, "HSE06": -0.33}, "from the interior of β-Si₃N₄": {"r2SCAN": -5.93, "HSE06": -5.92}}, "potential_step_eV": {"r2SCAN": 0.04, "HSE06": 0.05}, "lowest_site_at_the_interface": {"relaxed_in": "r2SCAN", "place": "the third atomic layer of Si", "sort": "in place of Si", "height_over_the_boundary_A": -3.6, "neighbours": "4 Si at 2.38 to 2.85 Å", "replaces_atom": 5, "moment_muB": {"r2SCAN": 1.0}}, "partition_energy_eV": {"inside β-Si₃N₄ less inside Si": {"r2SCAN": 5.64, "HSE06": 5.59}}, "band_offsets_eV": {"r2SCAN": {"clean": {"valence": -1.01, "conduction": 3.31}, "doped": {"valence": -0.97, "conduction": 3.35}}, "HSE06": {"clean": {"valence": -1.31, "conduction": 3.44}, "doped": {"valence": -1.26, "conduction": 3.49}}}, "over_all_sorts_of_site_in_r2SCAN": {"lowest_sort": {"at the interface": "in place of N", "inside Si": "in place of Si", "inside β-Si₃N₄": "in place of N"}, "segregation_energy_eV": {"from the interior of Si": -0.29, "from the interior of β-Si₃N₄": -3.36}, "potential_step_eV": -0.12}, "sites": [{"relaxed_in": "r2SCAN", "place": "the interior of Si", "sort": "in place of Si", "height_over_the_boundary_A": -15.4, "neighbours": "4 Si at 2.42 to 2.44 Å", "replaces_atom": 33, "counts_as_the_interface": false, "energy_eV": {"r2SCAN": 0.29, "HSE06": 0.33}}, {"relaxed_in": "r2SCAN", "place": "the sixth atomic layer of Si", "sort": "in place of Si", "height_over_the_boundary_A": -9.1, "neighbours": "4 Si at 2.40 to 2.45 Å", "replaces_atom": 18, "counts_as_the_interface": false, "energy_eV": {"r2SCAN": 0.31}, "raises_the_upper_ends_levels_against_the_lowers_by_eV": {"r2SCAN": -0.26}}, {"relaxed_in": "r2SCAN", "place": "the third atomic layer of Si", "sort": "in place of Si", "height_over_the_boundary_A": -3.8, "neighbours": "4 Si at 2.36 to 2.49 Å", "replaces_atom": 7, "counts_as_the_interface": true, "energy_eV": {"r2SCAN": 0.26}, "potential_step_eV": {"r2SCAN": -0.49}}, {"relaxed_in": "r2SCAN", "place": "the third atomic layer of Si", "sort": "in place of Si", "height_over_the_boundary_A": -3.6, "neighbours": "4 Si at 2.38 to 2.85 Å", "replaces_atom": 5, "moment_muB": {"r2SCAN": 1.0}, "counts_as_the_interface": true, "energy_eV": {"r2SCAN": 0.0, "HSE06": 0.0}, "potential_step_eV": {"r2SCAN": 0.04, "HSE06": 0.05}}, {"relaxed_in": "r2SCAN", "place": "the second atomic layer of Si", "sort": "in place of Si", "height_over_the_boundary_A": -3.1, "neighbours": "4 Si at 2.34 to 2.49 Å", "replaces_atom": 3, "counts_as_the_interface": true, "energy_eV": {"r2SCAN": 0.27}, "potential_step_eV": {"r2SCAN": -0.64}}, {"relaxed_in": "r2SCAN", "place": "the second atomic layer of Si", "sort": "in place of Si", "height_over_the_boundary_A": -3.0, "neighbours": "4 Si at 2.37 to 2.52 Å", "replaces_atom": 1, "counts_as_the_interface": true, "energy_eV": {"r2SCAN": 0.3}, "potential_step_eV": {"r2SCAN": -0.64}}, {"relaxed_in": "r2SCAN", "place": "the first atomic layer of Si", "sort": "in place of Si", "height_over_the_boundary_A": -2.8, "neighbours": "3 Si at 2.40 to 2.49 Å", "replaces_atom": 4, "moved_off_that_site_A": 0.4, "moment_muB": {"r2SCAN": 1.0}, "counts_as_the_interface": true, "energy_eV": {"r2SCAN": 0.5}, "potential_step_eV": {"r2SCAN": 0.68}}, {"relaxed_in": "r2SCAN", "place": "the interface", "sort": "in place of N", "height_over_the_boundary_A": -1.2, "neighbours": "3 Si at 2.27 to 2.38 Å", "replaces_atom": 165, "moved_off_that_site_A": 0.7, "counts_as_the_interface": true, "energy_eV": {"r2SCAN": 0.0, "HSE06": -0.08}, "potential_step_eV": {"r2SCAN": -0.12, "HSE06": -0.11}}, {"relaxed_in": "r2SCAN", "place": "the interior of β-Si₃N₄", "sort": "in place of Si", "height_over_the_boundary_A": 6.4, "neighbours": "4 N at 1.87 to 1.97 Å", "replaces_atom": 116, "moment_muB": {"r2SCAN": 0.9}, "counts_as_the_interface": false, "energy_eV": {"r2SCAN": 5.93, "HSE06": 5.92}, "raises_the_upper_ends_levels_against_the_lowers_by_eV": {"r2SCAN": -0.47}}, {"relaxed_in": "r2SCAN", "place": "the interior of β-Si₃N₄", "sort": "in place of N", "height_over_the_boundary_A": 6.4, "neighbours": "3 Si at 2.17 to 2.20 Å", "replaces_atom": 118, "moved_off_that_site_A": 0.9, "counts_as_the_interface": false, "energy_eV": {"r2SCAN": 3.36}}], "change_in_an_electrons_potential_energy": {"about": "In r²SCAN, with the dopant on that lowest site: the median over the other atoms in slices of 4 Å, against the deep atoms of Si.", "height_over_the_boundary_A": [-31, -26, -22, -18, -14, -9, -6, -2, 2, 6, 10, 13], "eV": [0.0, 0.0, 0.0, 0.0, 0.0, -0.01, -0.02, 0.02, 0.04, 0.04, 0.04, 0.04]}, "structures": {"about": "Cartesian positions in Å, both relaxed in r²SCAN. The doped one has the lowest site at the interface, and began from PET-MAD's relaxed structure. Atoms count from 1.", "cell": [[7.6995, 0.0, 0.0], [-3.8497, 6.668, 0.0], [0.0, 0.0, 61.1867]], "boundary_z": 39.87, "held_atoms": [73, 74, 75, 76, 77, 78, 79, 80, 81, 82, 83, 84, 141, 142, 143, 144, 145, 146, 147, 148, 149, 150, 151, 152, 153, 154, 155, 156, 157, 158, 159, 160], "clean": ["Si 3.750 6.502 36.898", "Si 1.834 3.256 37.128", "Si -1.884 3.463 36.876", "Si 4.065 0.422 37.295", "Si 0.085 4.709 36.473", "Si 3.756 4.308 36.188", "Si 5.876 1.226 36.055", "Si 1.916 1.044 36.370", "Si 0.034 4.540 34.046", "Si 3.810 4.381 33.852", "Si 5.803 1.128 33.760", "Si 1.950 1.069 33.980", "Si 3.827 2.180 33.062", "Si 1.927 5.553 33.076", "Si -1.929 5.529 33.172", "Si 0.065 2.290 33.196", "Si 3.839 2.201 30.722", "Si 1.928 5.550 30.732", "Si -1.918 5.542 30.802", "Si 0.041 2.255 30.815", "Si 0.018 0.019 30.022", "Si 1.936 3.336 29.940", "Si -1.910 3.323 30.006", "Si -0.007 6.646 29.961", "Si 0.014 0.008 27.652", "Si 1.931 3.332 27.596", "Si -1.912 3.328 27.642", "Si -0.001 6.655 27.609", "Si 0.001 4.437 26.823", "Si 3.866 4.452 26.853", "Si 5.783 1.106 26.852", "Si 1.930 1.107 26.827", "Si 0.003 4.440 24.470", "Si 3.862 4.448 24.491", "Si 5.783 1.108 24.491", "Si 1.929 1.107 24.473", "Si 3.858 2.223 23.704", "Si 1.933 5.554 23.701", "Si -1.920 5.554 23.686", "Si 0.004 2.217 23.690", "Si 3.857 2.222 21.344", "Si 1.932 5.554 21.342", "Si -1.921 5.554 21.332", "Si 0.004 2.219 21.334", "Si -3.846 6.665 20.548", "Si 1.930 3.332 20.555", "Si -1.921 3.331 20.549", "Si 3.856 -0.001 20.555", "Si -3.847 6.666 18.192", "Si 1.929 3.332 18.197", "Si -1.921 3.332 18.193", "Si 3.855 -0.001 18.197", "Si 0.004 4.444 17.411", "Si 3.853 4.443 17.407", "Si 5.778 1.110 17.407", "Si 1.929 1.110 17.410", "Si 0.003 4.444 15.053", "Si 3.852 4.444 15.051", "Si 5.777 1.110 15.050", "Si 1.928 1.110 15.052", "Si 3.852 2.222 14.265", "Si 1.927 5.556 14.265", "Si -1.923 5.556 14.266", "Si 0.002 2.222 14.266", "Si 3.851 2.222 11.908", "Si 1.926 5.556 11.908", "Si -1.924 5.556 11.909", "Si 0.001 2.222 11.909", "Si -3.849 6.668 11.123", "Si 1.925 3.334 11.122", "Si -1.924 3.334 11.123", "Si 0.001 6.668 11.123", "Si 0.000 0.000 8.771", "Si 1.925 3.334 8.771", "Si -1.925 3.334 8.771", "Si 3.850 0.000 8.771", "Si 0.000 4.445 7.985", "Si 3.850 4.445 7.985", "Si 5.775 1.111 7.985", "Si 1.925 1.111 7.985", "H 0.000 4.445 6.500", "H 3.850 4.445 6.500", "H 5.775 1.111 6.500", "H 1.925 1.111 6.500", "N -0.601 5.926 40.351", "Si 1.660 0.026 40.510", "Si -0.329 4.212 40.524", "Si 4.643 0.295 40.396", "N 1.841 1.785 40.520", "N -1.924 3.444 40.427", "N 2.351 6.130 40.413", "N 3.290 3.790 41.828", "Si 4.868 3.040 41.846", "Si 3.110 5.524 41.881", "Si 1.897 2.754 41.949", "N 4.636 1.298 41.854", "N -2.985 6.196 41.982", "N 0.486 3.797 42.011", "N -0.580 5.993 43.371", "Si 1.681 0.035 43.406", "Si -0.401 4.257 43.404", "Si 4.672 0.362 43.332", "N 1.861 1.775 43.391", "N -1.989 3.513 43.326", "N 2.256 6.024 43.329", "N 3.257 3.786 44.790", "Si 4.857 3.077 44.784", "Si 3.063 5.522 44.795", "Si 1.855 2.746 44.830", "N 4.685 1.336 44.786", "N -3.041 6.238 44.834", "N 0.427 3.757 44.846", "N -0.599 6.004 46.270", "Si 1.652 0.035 46.279", "Si -0.407 4.268 46.277", "Si 4.655 0.375 46.244", "N 1.832 1.775 46.274", "N -2.002 3.548 46.244", "N 2.226 6.023 46.242", "N 3.245 3.786 47.701", "Si 4.844 3.085 47.691", "Si 3.049 5.521 47.696", "Si 1.842 2.749 47.714", "N 4.672 1.344 47.695", "N -3.055 6.238 47.717", "N 0.419 3.768 47.722", "N -0.608 6.008 49.181", "Si 1.641 0.042 49.166", "Si -0.417 4.271 49.164", "Si 4.650 0.377 49.149", "N 1.816 1.782 49.157", "N -2.011 3.550 49.142", "N 2.221 6.024 49.141", "N 3.239 3.787 50.614", "Si 4.837 3.082 50.588", "Si 3.050 5.524 50.590", "Si 1.830 2.755 50.600", "N 4.668 1.338 50.598", "N -3.054 6.247 50.609", "N 0.404 3.774 50.611", "N -0.613 6.010 52.189", "Si 1.636 0.048 52.069", "Si -0.424 4.271 52.068", "Si 4.649 0.376 52.059", "N 1.835 1.779 52.029", "N -2.022 3.577 52.020", "N 2.199 6.006 52.019", "N 3.236 3.788 53.620", "Si 4.842 3.139 53.479", "Si 2.994 5.503 53.480", "Si 1.870 2.722 53.487", "N 4.684 1.425 53.425", "N -3.141 6.222 53.433", "N 0.465 3.716 53.435", "H 5.633 3.572 54.653", "H 2.220 5.972 54.652", "H 1.851 1.821 54.662", "H 4.389 0.978 54.283", "H -2.613 6.195 54.294", "H 0.223 4.189 54.295", "Si 3.565 6.655 39.203", "Si 0.991 2.719 39.279", "Si 5.759 2.483 38.946", "N -0.389 1.714 38.982", "N 4.589 1.159 38.896"], "doped": ["Si 3.719 6.389 36.909", "Si 1.775 3.110 37.032", "Si -1.954 3.274 36.776", "Si 4.013 0.404 37.493", "As -0.010 4.534 36.214", "Si 3.697 4.204 36.138", "Si 5.776 1.016 36.079", "Si 1.900 0.879 36.355", "Si -0.055 4.171 33.823", "Si 3.740 4.192 33.798", "Si 5.689 0.866 33.769", "Si 1.907 0.837 33.954", "Si 3.760 1.975 33.032", "Si 1.836 5.310 33.007", "Si -1.992 5.305 33.096", "Si -0.023 1.936 33.092", "Si 3.780 2.001 30.684", "Si 1.861 5.342 30.665", "Si -1.981 5.340 30.728", "Si -0.032 2.001 30.726", "Si -0.048 -0.212 29.921", "Si 1.868 3.121 29.895", "Si -1.970 3.115 29.949", "Si -0.068 6.453 29.903", "Si -0.041 -0.188 27.564", "Si 1.877 3.145 27.546", "Si -1.965 3.145 27.584", "Si -0.053 6.479 27.552", "Si -0.049 4.260 26.773", "Si 3.811 4.259 26.784", "Si 5.730 0.928 26.787", "Si 1.877 0.927 26.765", "Si -0.039 4.288 24.419", "Si 3.818 4.288 24.427", "Si 5.739 0.956 24.429", "Si 1.888 0.954 24.413", "Si 3.817 2.070 23.639", "Si 1.891 5.404 23.645", "Si -1.960 5.403 23.633", "Si -0.037 2.070 23.635", "Si 3.825 2.098 21.284", "Si 1.900 5.432 21.288", "Si -1.952 5.431 21.280", "Si -0.028 2.097 21.281", "Si -3.876 6.547 20.498", "Si 1.900 3.213 20.501", "Si -1.951 3.213 20.496", "Si 3.825 -0.121 20.501", "Si -3.868 6.574 18.144", "Si 1.907 3.240 18.146", "Si -1.943 3.240 18.142", "Si 3.833 -0.094 18.145", "Si -0.017 4.356 17.361", "Si 3.832 4.355 17.360", "Si 5.757 1.021 17.359", "Si 1.908 1.021 17.362", "Si -0.011 4.382 15.006", "Si 3.838 4.382 15.005", "Si 5.763 1.047 15.005", "Si 1.914 1.048 15.007", "Si 3.839 2.163 14.222", "Si 1.914 5.497 14.221", "Si -1.936 5.497 14.222", "Si -0.011 2.163 14.222", "Si 3.844 2.188 11.868", "Si 1.919 5.522 11.868", "Si -1.931 5.522 11.868", "Si -0.006 2.188 11.868", "Si -3.855 6.637 11.084", "Si 1.919 3.303 11.084", "Si -1.931 3.303 11.084", "Si -0.006 6.637 11.084", "Si 0.000 0.000 8.735", "Si 1.925 3.334 8.735", "Si -1.925 3.334 8.735", "Si 3.850 0.000 8.735", "Si 0.000 4.445 7.950", "Si 3.850 4.445 7.950", "Si 5.775 1.111 7.950", "Si 1.925 1.111 7.950", "H 0.000 4.445 6.465", "H 3.850 4.445 6.465", "H 5.775 1.111 6.465", "H 1.925 1.111 6.465", "N -0.585 5.996 40.378", "Si 1.664 0.075 40.509", "Si -0.304 4.283 40.524", "Si 4.647 0.380 40.433", "N 1.830 1.838 40.509", "N -1.897 3.522 40.431", "N 2.344 6.189 40.424", "N 3.302 3.842 41.821", "Si 4.885 3.107 41.851", "Si 3.113 5.576 41.884", "Si 1.908 2.804 41.940", "N 4.654 1.366 41.887", "N -2.980 6.246 41.982", "N 0.505 3.854 42.008", "N -0.568 6.043 43.376", "Si 1.690 0.080 43.405", "Si -0.384 4.308 43.406", "Si 4.684 0.412 43.348", "N 1.870 1.821 43.384", "N -1.974 3.567 43.334", "N 2.264 6.069 43.336", "N 3.269 3.824 44.789", "Si 4.869 3.119 44.789", "Si 3.074 5.560 44.796", "Si 1.866 2.784 44.829", "N 4.698 1.378 44.801", "N -3.031 6.276 44.831", "N 0.439 3.796 44.847", "N -0.589 6.035 46.272", "Si 1.661 0.065 46.278", "Si -0.396 4.299 46.281", "Si 4.664 0.406 46.250", "N 1.841 1.806 46.270", "N -1.992 3.581 46.252", "N 2.235 6.053 46.244", "N 3.252 3.808 47.701", "Si 4.852 3.109 47.695", "Si 3.056 5.543 47.695", "Si 1.849 2.771 47.715", "N 4.679 1.367 47.702", "N -3.048 6.261 47.713", "N 0.427 3.790 47.724", "N -0.603 6.022 49.183", "Si 1.646 0.056 49.165", "Si -0.412 4.285 49.167", "Si 4.655 0.391 49.150", "N 1.821 1.796 49.154", "N -2.006 3.565 49.147", "N 2.226 6.038 49.141", "N 3.241 3.794 50.615", "Si 4.839 3.088 50.589", "Si 3.052 5.530 50.589", "Si 1.833 2.761 50.602", "N 4.670 1.345 50.601", "N -3.052 6.255 50.606", "N 0.407 3.780 50.612", "N -0.613 6.010 52.189", "Si 1.636 0.048 52.069", "Si -0.424 4.271 52.068", "Si 4.649 0.376 52.059", "N 1.835 1.779 52.029", "N -2.022 3.577 52.020", "N 2.199 6.006 52.019", "N 3.236 3.788 53.620", "Si 4.842 3.139 53.479", "Si 2.994 5.503 53.480", "Si 1.870 2.722 53.487", "N 4.684 1.425 53.425", "N -3.141 6.222 53.433", "N 0.465 3.716 53.435", "H 5.633 3.572 54.653", "H 2.220 5.972 54.652", "H 1.851 1.821 54.662", "H 4.389 0.978 54.283", "H -2.613 6.195 54.295", "H 0.223 4.189 54.295", "Si 3.560 6.682 39.207", "Si 0.974 2.747 39.254", "Si 5.767 2.551 38.962", "N -0.403 1.736 38.971", "N 4.548 1.314 38.988"]}, "notes_on_the_results": {"warnings": ["Inside β-Si₃N₄, r²SCAN puts As 2.57 eV lower in place of N, so the main value from there isn't counted from its lowest site."]}, "run_times": ["r²SCAN relaxation in our DFT code, 32 runs (165 atoms): 102 to 850 s each on 16 vCPUs (AMD EPYC).", "search of the dopant's sites with the learned potential PET-MAD (165 atoms): 808 s on 16 vCPUs (AMD EPYC).", "r²SCAN single point in our DFT code, 26 runs (2 to 165 atoms): 4 to 344 s each on 16 vCPUs (AMD EPYC).", "r²SCAN single point in our DFT code, 3 runs (165 atoms): 300 to 474 s each on 32 vCPUs (AMD EPYC).", "HSE06 single point in our DFT code, 8 runs (2 to 165 atoms): 7 to 442 s each on 16 vCPUs (AMD EPYC).", "HSE06 single point in our DFT code, 4 runs (165 atoms): 85 to 332 s each on 32 vCPUs (AMD EPYC).", "r²SCAN band edges of a bulk crystal in our DFT code, 4 runs (2 to 14 atoms): 4 to 10 s each on 16 vCPUs (AMD EPYC).", "HSE06 band edges of a bulk crystal in our DFT code, 2 runs (2 to 14 atoms): 6 to 14 s each on 16 vCPUs (AMD EPYC)."]}